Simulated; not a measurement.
{"step": "ScBr3* + Si* → ScBr2* + SiBr*", "face": "ScSi(010)", "about": "Part of a network of reactions for the thermal atomic layer deposition of ScSi on itself. The slab was cut from the crystal at rev-vdW-DF2's lattice (a = 3.975, b = 9.870, c = 3.658 Å), and is 7.6 Å thick, with its lowest 50% of atoms held and Sc and Si outermost. In rev-vdW-DF2 it had the lowest surface energy of 26 endings of 9 low-index faces that aren't polar, each in its smallest cell, at chemical potentials midway between those of the film's equilibria with its two neighbouring solids. In rev-vdW-DF2's tests of this slab with Cl, CO and an adatom, a finer k-mesh than the energies' moved an energy of adsorption by up to 0.01 eV (0.6%), a wider cell (where the site was the same) by 0.007 eV (0.3%), and more held layers by 0.02 eV (1.1%), where the percentages are of those energies' mean size. Its low work function can bring the program's warning of density in the vacuum, but 7.5 Å more vacuum moved the energies of HN(CH₃)₂, CH₃ and Br by at most 0.001 eV (0.1% of their binding).", "method": "Plane-wave PAW DFT in our DFT code. rev-vdW-DF2 made the structures and vibrations, from starts that learned potentials proposed, and r²SCAN+rVV10, optB88-vdW and RPBE are single points on those structures. optB88-vdW is close kin to rev-vdW-DF2, so their agreement shows little, and RPBE has no dispersion, so it binds large fragments too weakly. A star marks what is adsorbed. Each fragment is alone in its cell on a clean face, where a film that grows is crowded and rough. Energies are electronic, with no zero-point energy unless they say so. The slab is Sc32Si32, with its lowest 32 atoms held, in a cell of 1.16 nm² by 25 Å, with a dipole correction. Its k-mesh is 2×2 shifted for structures and 3×3 for energies, which are extrapolated from a Gaussian smearing of 0.2 eV. Each energy had a search for lower electronic states. rev-vdW-DF2's also tested for a magnet, and the other methods have spin only where it found one. Wavenumbers are with the slab held still, so by the reduced mass the stretch of a bond to one of its atoms is too low, by up to about half where that atom is much the lighter. Reactants and products are each at their lowest found, and apart, from runs that aren't among those timed here. For a metal complex that any cycle doses, a whole silane, H2, O2, O3 and N2O, that is only among the forms in which it lands from the gas. Atoms count as bonded within 1.22 times the sum of their covalent radii plus 0.1 Å, and hollows of different stacking aren't told apart.", "search": "The learned potential PET-MAD began 36 scans and 80 guesses with the bonds half made, and refined the lowest. DFT tried 1 of the lowest paths, and a lower one may exist. Moves between sites and conformers are taken to be faster than the step. One calculator jumped between all these structures, which is the likely cause of any warning on its trajectory's energy.", "known_errors": ["Against 15 barriers of small molecules on Ru, Rh, Ir and NiAl, derived from measurements (three are those of functionals that match molecular beams, one of them RPBE), the mean absolute error was 0.41 eV (46% of the mean size) in rev-vdW-DF2, 0.50 (55%) in r²SCAN+rVV10, 0.35 (39%) in optB88-vdW and 0.16 (18%) in RPBE. On average rev-vdW-DF2 put the 7 from the gas 0.56 eV (77%) too low, the 5 splittings on the surface 0.29 eV (31%) too low and the 3 recombinations 0.28 eV (22%) too high. In rev-vdW-DF2, 29 differences between them of over 0.2 eV (0.87 on average) were 58% off, and 86% had the right sign. So rev-vdW-DF2 missed our pass mark (0.2 eV and 25%, with differences under 50% off and 85% right in sign). RPBE met it. Trends between faces are barely tested. No measured case had a halogen, a precursor or a large ligand, or was on Mo or a silicide.", "In all 26 whole reactions that were checked against tabulated enthalpies (of metal halides, carbonyls and RuO₄), all four methods put the way from the gaseous precursor to the film too far uphill, by a mean 1.6 to 1.9 eV a molecule (47% to 57% of the mean size). Their spread doesn't show this error, and how it's shared among the steps is unknown.", "A random 162 steps were searched again on PET-MAD alone, about three times as hard and from another seed. In rev-vdW-DF2 its top was over 0.1 eV lower (about 14% of a typical barrier) in 24, and that much higher in 11. Only 10 of the lower ones were converged saddles that lead to the products, and those were at most 0.5 eV lower.", "As a test of the program alone, VASP made r²SCAN+rVV10 single points on the same structures for 1099 steps of smaller fragments without spin. Its barriers differed from our DFT code's by a mean 0.004 eV (0.6% of their mean size), and by at most 0.03."], "outcome": "The top is a saddle that was converged on DFT's forces, with a negative curvature along its mode. DFT relaxations from its two sides gave the structures before and after it. Those could stop at 0.05 eV/Å, so either may be a shelf and no true minimum.", "top_above_the_reactants_eV": {"rev-vdW-DF2": 1.71, "r²SCAN+rVV10": 1.89, "optB88-vdW": 1.71, "RPBE": 1.84, "range": "0.18 eV, 10% of their mean size (0.18 eV without RPBE)"}, "reaction_energy_eV": {"rev-vdW-DF2": 1.63, "r²SCAN+rVV10": 1.72, "optB88-vdW": 1.63, "RPBE": 1.62, "range": "0.10 eV, 6% of their mean size (0.09 eV without RPBE)", "signs": "agree"}, "rates": {"about": "By transition-state theory, at kT/h over the highest in free energy of the top and the two sides, with no tunnelling, diffusion or count of equivalent paths. Where two fragments meet, a constant is per site, and is to be multiplied by both coverages. The adsorbate's atoms vibrate harmonically on a rigid slab, with imaginary modes and those under 50 cm⁻¹ raised to that, which understates the entropy of what is loosely bound.", "°C": [200, 300, 400], "forward": {"rev-vdW-DF2_zero_point_change_to_the_top_eV": -0.02, "rev-vdW-DF2_prefactor_over_the_top_at_300_°C_per_s": "5.3e+12", "log10_rate_constant_per_s": {"rev-vdW-DF2": [-5.4, -2.2, 0.0], "r²SCAN+rVV10": [-7.3, -3.8, -1.3], "optB88-vdW": [-5.4, -2.2, 0.1], "RPBE": [-6.8, -3.3, -0.9], "range": [1.9, 1.6, 1.4], "range_without_RPBE": [1.9, 1.6, 1.4]}}, "backward": {"rev-vdW-DF2_zero_point_change_to_the_top_eV": 0.0, "rev-vdW-DF2_prefactor_over_the_top_at_300_°C_per_s": "1.4e+12", "log10_rate_constant_per_s": {"rev-vdW-DF2": [11.3, 11.4, 11.5], "r²SCAN+rVV10": [10.3, 10.6, 10.9], "optB88-vdW": [11.3, 11.4, 11.5], "RPBE": [9.8, 10.2, 10.5], "range": [1.5, 1.2, 1.0], "range_without_RPBE": [1.0, 0.8, 0.6]}}}, "in_rev-vdW-DF2": {"apart": {"ScBr3*": "Sc to 4 Sc and 1 Si; Br to 1 Sc (×2); Br to 2 Sc", "Si*": "Si to 4 Sc and 1 Si", "ScBr2*": "Sc to 4 Sc and 1 Si; Br to 1 Sc (×2)", "SiBr*": "Si to 2 Sc and 1 Si; Br to 2 Sc"}, "along_the_path": {"before": {"eV_against_the_top_on_the_structures_mesh": -1.23, "parting_Sc1–Br3_Å": 2.51, "forming_Br3–Si5_Å": 3.45, "bonded": "Sc to 4 Sc and 1 Si; Br to 1 Sc (×3); Si to 4 Sc and 1 Si"}, "top": {"eV_against_the_top_on_the_structures_mesh": 0.0, "parting_Sc1–Br3_Å": 3.93, "forming_Br3–Si5_Å": 2.83, "bonded": "Sc to 4 Sc and 1 Si; Br to 1 Sc (×2); Br to 2 Sc; Si to 2 Sc and 1 Si"}, "after": {"eV_against_the_top_on_the_structures_mesh": 0.0, "parting_Sc1–Br3_Å": 4.24, "forming_Br3–Si5_Å": 2.75, "bonded": "Sc to 4 Sc and 1 Si; Br to 1 Sc (×2); Br to 2 Sc; Si to 2 Sc and 1 Si"}}, "at_the_top": {"bonds_to_the_slab_Å": {"Sc1–Si(s)": [2.59], "Sc1–Sc(s)": [3.31, 3.38, 3.41, 3.55], "Br2–Sc(s)": [2.71], "Br3–Sc(s)": [2.83, 2.84], "Br4–Sc(s)": [2.73], "Si5–Si(s)": [2.32], "Si5–Sc(s)": [2.73, 2.73]}, "own_bonds_Å": {"Sc1–Br2": 2.61, "Sc1–Br4": 2.6, "Br3–Si5": 2.83}, "bader_charge_e": -1.35, "bader_charges_e": {"Sc1": 1.24, "Br2": -0.73, "Br3": -0.68, "Br4": -0.73, "Si5": -0.45}, "work_function_eV": {"clean": 2.93, "with_it": 3.93}, "d_band_centre_of_the_bonded_atoms_when_clean_eV": 1.38, "moment_of_the_cell_μB": 1.19, "largest_move_of_a_slab_atom_Å": 0.24, "wavenumbers_cm-1": "25i 32 35 42 52 57 100 108 115 138 163 194 228 278 295", "structure_Å": "Sc1 0.00 0.00 2.17; Br2 -0.33 2.50 2.83; Br3 3.69 1.35 2.40; Br4 0.01 -2.51 2.86; Si5 5.69 -0.46 1.58; Si(s) -0.13 -0.04 -0.41; Sc(s) 7.93 -0.04 0.09; Sc(s) -0.38 2.66 0.12; Sc(s) 2.64 -0.02 0.17; Sc(s) 0.06 -2.74 0.14; Sc(s) 4.98 2.53 0.17; Si(s) 5.25 -0.06 -0.66; Sc(s) 5.45 -2.73 0.08"}}, "run_times": ["a search for a fragment's poses with the learned potential PET-MAD (68 atoms): 684 s on 16 vCPUs (Intel Xeon).", "a search for a step's saddles with the learned potential PET-MAD (69 atoms): 1,839 s on 16 vCPUs (Intel Xeon).", "rev-vdW-DF2 search for a saddle and its ends in our DFT code, with the learned potential PET-MAD choosing the steps (69 atoms): 1,733 s on 16 vCPUs (AMD EPYC).", "rev-vdW-DF2 relaxation of a slab in our DFT code (64 atoms): 66 s on 16 vCPUs (Intel Xeon).", "rev-vdW-DF2 single point on a slab in our DFT code, with a search for lower electronic states, 3 runs (64 to 69 atoms): 26 to 257 s each on 16 vCPUs (AMD EPYC, Intel Xeon).", "r²SCAN+rVV10 single point on a slab in our DFT code, with a search for lower electronic states, 2 runs (64 to 69 atoms): 99 to 343 s each on 16 vCPUs (AMD EPYC, Intel Xeon).", "optB88-vdW single point on a slab in our DFT code, with a search for lower electronic states, 2 runs (64 to 69 atoms): 34 to 239 s each on 16 vCPUs (AMD EPYC).", "RPBE single point on a slab in our DFT code, with a search for lower electronic states, 2 runs (64 to 69 atoms): 48 to 147 s each on 16 vCPUs (AMD EPYC, Intel Xeon).", "rev-vdW-DF2 force constants of an adsorbate by finite differences in our DFT code (69 atoms): 522 s on 16 vCPUs (AMD EPYC)."]}